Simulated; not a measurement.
{"formula": "La4Ir2Ag5", "space_group": "P2/m", "property": "Bader charges", "method": {"name": "r²SCAN, with Bader's analysis of the density", "program": "our DFT code", "known_error": "In our tests on over 100 crystals, our DFT code's and VASP's mean charges of an element differed by 0.01 e in the median, and by about 0.3 e at most, in perchlorates, where our DFT code's match a calculation with all the electrons."}, "notes": ["Sites are numbered by element in the order of the structure's list, and are given only where an element's atoms differ by 0.05 e or more.", "A Bader charge is not an oxidation state: in a salt it's usually smaller, and in an alloy it also counts how the atoms share the space.", "Our own script averages the atoms' charges, and gives any maximum of the density on a bond between two like atoms of a non-metal or metalloid to those atoms.", "Electrons between the atoms, as in an electride, count as an atom's unless the density has a maximum there.", "The values leave out spin–orbit coupling."], "values": {"mean_charges_e": {"La": 1.45, "Ir": -1.44, "Ag": -0.58}, "charges_of_unlike_sites_e": {"La1": 1.49, "La2": 1.41, "Ag1": -0.48, "Ag2": -0.63, "Ag3": -0.58}, "mean_basin_volumes_Å3": {"La": 22.6, "Ir": 24.8, "Ag": 26.5}}, "structure": {"cell": {"a": 7.531, "b": 3.938, "c": 9.213, "beta": 94.34}, "sites": [["La", "2m", 0.2744, 0, 0.5659], ["La", "2m", 0.3092, 0, 0.1453], ["Ir", "2n", 0.4305, 0.5, 0.3484], ["Ag", "1b", 0, 0.5, 0], ["Ag", "2n", 0.0428, 0.5, 0.322], ["Ag", "2n", 0.3083, 0.5, 0.854]], "relaxed_in": "r²SCAN", "starting_structure": "a calculated one from the Alexandria database"}, "ground_state": {"method": "r²SCAN", "program": "our DFT code", "energy_above_hull_meV_per_atom": 55, "magnetic_order": "none"}, "run_times": {"this_property": ["Our DFT code, r²SCAN single point with Bader charges (11 atoms, 320 k-points): 22 s on 16 vCPUs (AMD EPYC)."]}}